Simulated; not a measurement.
{"formula": "AgSc(CO3)2", "space_group": "C2/c", "property": "infrared spectrum", "method": {"name": "r²SCAN, from the harmonic vibrations at Γ and the Born charges", "program": "dft", "known_error": "In our tests of r²SCAN on 200 measured infrared and Raman lines of 41 crystals, half of the frequencies were within 1.6% and nine in ten within 7%, soft ones worst, but no intensity was compared with a measurement."}, "notes": ["By symmetry, the optical modes are 14Ag + 16Bg, seen in Raman spectra alone; and 13Au + 14Bu, seen in infrared spectra alone.", "Only a few kinds of bond are examined in naming a mode's motion, so it may also stretch others.", "The lines are at their harmonic, transverse frequencies. Stability away from Γ wasn't calculated. Intensities are areas, averaged over directions and for a mole of the formula as it's written. A relative one has the largest as 100, and is null where symmetry forbids the line. Brackets give the direction of the field that is absorbed. Only the main shares of the kinetic energy are given.", "The remaining notes are on the crystal's structure and ground state.", "r²SCAN puts Cu's and Ag's filled d levels too high, so such a compound's gap is typically 0.8 to 1.5 eV too narrow, and can close."], "caution": "Some of these results are doubtful; see the notes after them.", "values": {"infrared_active_lines": 27, "strongest_line_cm-1": 1347, "its_intensity_km_per_mol": 2850, "total_intensity_km_per_mol": 9674, "highest_polar_longitudinal_frequency_cm-1": 1641, "lines": [{"frequency_cm-1": 47, "symmetry": "Bg", "relative_intensity": null, "raman_active": true, "kinetic_energy": "Ag 80%, O 17%"}, {"frequency_cm-1": 57, "symmetry": "Ag", "relative_intensity": null, "raman_active": true, "kinetic_energy": "Ag 99%"}, {"frequency_cm-1": 65, "symmetry": "Au (∥ b)", "relative_intensity": 0, "raman_active": false, "kinetic_energy": "Ag 51%, O 29%, Sc 16%"}, {"frequency_cm-1": 67, "symmetry": "Bu (⊥ b)", "relative_intensity": 0, "raman_active": false, "kinetic_energy": "Ag 60%, O 22%"}, {"frequency_cm-1": 78, "symmetry": "Bg", "relative_intensity": null, "raman_active": true, "kinetic_energy": "O 64%, Ag 27%"}, {"frequency_cm-1": 100, "symmetry": "Bg", "relative_intensity": null, "raman_active": true, "kinetic_energy": "Ag 73%, O 24%"}, {"frequency_cm-1": 123, "symmetry": "Au (∥ b)", "relative_intensity": 2, "raman_active": false, "kinetic_energy": "O 80%"}, {"frequency_cm-1": 130, "symmetry": "Ag", "relative_intensity": null, "raman_active": true, "kinetic_energy": "O 71%, Sc 19%"}, {"frequency_cm-1": 132, "symmetry": "Bu (⊥ b)", "relative_intensity": 0, "raman_active": false, "kinetic_energy": "O 94%", "motion": "turns CO₃ groups"}, {"frequency_cm-1": 146, "symmetry": "Bu (⊥ b)", "relative_intensity": 3, "raman_active": false, "kinetic_energy": "O 42%, Ag 33%, Sc 22%"}, {"frequency_cm-1": 153, "symmetry": "Bg", "relative_intensity": null, "raman_active": true, "kinetic_energy": "O 51%, Sc 37%"}, {"frequency_cm-1": 168, "symmetry": "Au (∥ b)", "relative_intensity": 1, "raman_active": false, "kinetic_energy": "O 93%", "motion": "turns CO₃ groups"}, {"frequency_cm-1": 174, "symmetry": "Ag", "relative_intensity": null, "raman_active": true, "kinetic_energy": "O 86%", "motion": "shifts CO₃ groups"}, {"frequency_cm-1": 176, "symmetry": "Bu (⊥ b)", "relative_intensity": 1, "raman_active": false, "kinetic_energy": "O 85%", "motion": "turns CO₃ groups"}, {"frequency_cm-1": 194, "symmetry": "Bg", "relative_intensity": null, "raman_active": true, "kinetic_energy": "O 57%, Sc 36%"}, {"frequency_cm-1": 194, "symmetry": "Ag", "relative_intensity": null, "raman_active": true, "kinetic_energy": "O 56%, Sc 32%"}, {"frequency_cm-1": 198, "symmetry": "Ag", "relative_intensity": null, "raman_active": true, "kinetic_energy": "O 93%", "motion": "turns CO₃ groups"}, {"frequency_cm-1": 211, "symmetry": "Bu (⊥ b)", "relative_intensity": 3, "raman_active": false, "kinetic_energy": "O 74%", "motion": "shifts CO₃ groups"}, {"frequency_cm-1": 212, "symmetry": "Ag", "relative_intensity": null, "raman_active": true, "kinetic_energy": "O 82%", "motion": "turns CO₃ groups"}, {"frequency_cm-1": 224, "symmetry": "Bg", "relative_intensity": null, "raman_active": true, "kinetic_energy": "O 73%, Sc 18%"}, {"frequency_cm-1": 226, "symmetry": "Bu (⊥ b)", "relative_intensity": 8, "raman_active": false, "kinetic_energy": "Sc 54%, O 37%"}, {"frequency_cm-1": 228, "symmetry": "Au (∥ b)", "relative_intensity": 0, "raman_active": false, "kinetic_energy": "O 96%", "motion": "turns CO₃ groups"}, {"frequency_cm-1": 236, "symmetry": "Bg", "relative_intensity": null, "raman_active": true, "kinetic_energy": "O 78%", "motion": "turns CO₃ groups"}, {"frequency_cm-1": 260, "symmetry": "Bg", "relative_intensity": null, "raman_active": true, "kinetic_energy": "O 61%, Sc 33%", "motion": "stretches Sc–O"}, {"frequency_cm-1": 261, "symmetry": "Au (∥ b)", "relative_intensity": 4, "raman_active": false, "kinetic_energy": "O 76%", "motion": "shifts CO₃ groups"}, {"frequency_cm-1": 287, "symmetry": "Bu (⊥ b)", "relative_intensity": 26, "raman_active": false, "kinetic_energy": "O 57%, Sc 27%", "motion": "stretches Sc–O"}, {"frequency_cm-1": 296, "symmetry": "Au (∥ b)", "relative_intensity": 6, "raman_active": false, "kinetic_energy": "O 71%, Sc 21%"}, {"frequency_cm-1": 302, "symmetry": "Bg", "relative_intensity": null, "raman_active": true, "kinetic_energy": "O 65%", "motion": "shifts CO₃ groups"}, {"frequency_cm-1": 330, "symmetry": "Bg", "relative_intensity": null, "raman_active": true, "kinetic_energy": "O 52%, Sc 39%", "motion": "shifts CO₃ groups"}, {"frequency_cm-1": 331, "symmetry": "Au (∥ b)", "relative_intensity": 17, "raman_active": false, "kinetic_energy": "O 63%, Sc 31%", "motion": "stretches Sc–O"}, {"frequency_cm-1": 333, "symmetry": "Bu (⊥ b)", "relative_intensity": 15, "raman_active": false, "kinetic_energy": "O 62%, Sc 30%", "motion": "stretches Sc–O"}, {"frequency_cm-1": 338, "symmetry": "Ag", "relative_intensity": null, "raman_active": true, "kinetic_energy": "O 64%, Sc 31%", "motion": "stretches Sc–O"}, {"frequency_cm-1": 344, "symmetry": "Ag", "relative_intensity": null, "raman_active": true, "kinetic_energy": "O 90%"}, {"frequency_cm-1": 655, "symmetry": "Au (∥ b)", "relative_intensity": 0, "raman_active": false, "kinetic_energy": "O 92%", "motion": "bends CO₃ groups"}, {"frequency_cm-1": 660, "symmetry": "Bu (⊥ b)", "relative_intensity": 0, "raman_active": false, "kinetic_energy": "O 91%", "motion": "bends CO₃ groups"}, {"frequency_cm-1": 669, "symmetry": "Bg", "relative_intensity": null, "raman_active": true, "kinetic_energy": "O 92%", "motion": "bends CO₃ groups"}, {"frequency_cm-1": 676, "symmetry": "Ag", "relative_intensity": null, "raman_active": true, "kinetic_energy": "O 90%", "motion": "bends CO₃ groups"}, {"frequency_cm-1": 773, "symmetry": "Bu (⊥ b)", "relative_intensity": 0, "raman_active": false, "kinetic_energy": "O 90%", "motion": "bends CO₃ groups"}, {"frequency_cm-1": 774, "symmetry": "Bg", "relative_intensity": null, "raman_active": true, "kinetic_energy": "O 87%", "motion": "bends CO₃ groups"}, {"frequency_cm-1": 777, "symmetry": "Ag", "relative_intensity": null, "raman_active": true, "kinetic_energy": "O 88%", "motion": "bends CO₃ groups"}, {"frequency_cm-1": 786, "symmetry": "Au (∥ b)", "relative_intensity": 2, "raman_active": false, "kinetic_energy": "O 67%, C 32%", "motion": "bends CO₃ groups"}, {"frequency_cm-1": 802, "symmetry": "Bu (⊥ b)", "relative_intensity": 4, "raman_active": false, "kinetic_energy": "C 79%, O 21%", "motion": "bends CO₃ groups"}, {"frequency_cm-1": 803, "symmetry": "Au (∥ b)", "relative_intensity": 3, "raman_active": false, "kinetic_energy": "C 58%, O 42%", "motion": "bends CO₃ groups"}, {"frequency_cm-1": 804, "symmetry": "Ag", "relative_intensity": null, "raman_active": true, "kinetic_energy": "C 77%, O 23%", "motion": "bends CO₃ groups"}, {"frequency_cm-1": 806, "symmetry": "Bg", "relative_intensity": null, "raman_active": true, "kinetic_energy": "C 77%, O 23%", "motion": "bends CO₃ groups"}, {"frequency_cm-1": 1116, "symmetry": "Au (∥ b)", "relative_intensity": 0, "raman_active": false, "kinetic_energy": "O 97%", "motion": "stretches C–O symmetrically"}, {"frequency_cm-1": 1117, "symmetry": "Bu (⊥ b)", "relative_intensity": 3, "raman_active": false, "kinetic_energy": "O 97%", "motion": "stretches C–O symmetrically"}, {"frequency_cm-1": 1122, "symmetry": "Bg", "relative_intensity": null, "raman_active": true, "kinetic_energy": "O 98%", "motion": "stretches C–O symmetrically"}, {"frequency_cm-1": 1130, "symmetry": "Ag", "relative_intensity": null, "raman_active": true, "kinetic_energy": "O 98%", "motion": "stretches C–O symmetrically"}, {"frequency_cm-1": 1347, "symmetry": "Bu (⊥ b)", "relative_intensity": 100, "raman_active": false, "kinetic_energy": "C 70%, O 30%", "motion": "stretches C–O antisymmetrically"}, {"frequency_cm-1": 1379, "symmetry": "Ag", "relative_intensity": null, "raman_active": true, "kinetic_energy": "C 70%, O 30%", "motion": "stretches C–O antisymmetrically"}, {"frequency_cm-1": 1386, "symmetry": "Au (∥ b)", "relative_intensity": 2, "raman_active": false, "kinetic_energy": "C 71%, O 29%", "motion": "stretches C–O antisymmetrically"}, {"frequency_cm-1": 1413, "symmetry": "Bg", "relative_intensity": null, "raman_active": true, "kinetic_energy": "C 70%, O 30%", "motion": "stretches C–O antisymmetrically"}, {"frequency_cm-1": 1531, "symmetry": "Ag", "relative_intensity": null, "raman_active": true, "kinetic_energy": "C 71%, O 29%", "motion": "stretches C–O antisymmetrically"}, {"frequency_cm-1": 1539, "symmetry": "Bu (⊥ b)", "relative_intensity": 81, "raman_active": false, "kinetic_energy": "C 72%, O 28%", "motion": "stretches C–O antisymmetrically"}, {"frequency_cm-1": 1555, "symmetry": "Bg", "relative_intensity": null, "raman_active": true, "kinetic_energy": "C 72%, O 27%", "motion": "stretches C–O antisymmetrically"}, {"frequency_cm-1": 1567, "symmetry": "Au (∥ b)", "relative_intensity": 56, "raman_active": false, "kinetic_energy": "C 71%, O 29%", "motion": "stretches C–O antisymmetrically"}]}, "structure": {"cell": {"a": 9.02, "b": 8.055, "c": 6.825, "beta": 117.05}, "sites": [["Ag", "4e", 0, 0.0725, 0.25], ["Sc", "4e", 0, 0.5793, 0.25], ["C", "8f", 0.2346, 0.357, 0.2672], ["O", "8f", 0.0846, 0.3755, 0.1069], ["O", "8f", 0.1589, 0.2325, 0.7514], ["O", "8f", 0.2388, 0.0584, 0.5602]], "relaxed_in": "r²SCAN", "starting_structure": "a calculated one from the Alexandria database"}, "ground_state": {"method": "r²SCAN", "program": "dft", "energy_above_hull_meV_per_atom": 34, "magnetic_order": "none"}, "notes_on_the_results": {"notes": ["The second strongest line, at 1539 cm⁻¹, is 81% as strong as the strongest, so a small error could make them change places.", "The Born charges, as means over directions and each element's atoms, are 1.28 for Ag, 4.30 for Sc, 2.48 for C and −1.76 for O. A line's dipole needn't follow from the mean Born charges, since their principal values run from 1.03 to 1.56 for Ag, from 0.59 to 3.86 for C and from −3.84 to −0.70 for O.", "The remaining notes are on the crystal's structure and ground state.", "The crystal lies 34 meV per atom above another structure of this formula, one from our own calculations in space group R-3."]}, "run_times": {"this_property": ["r²SCAN DFPT Γ-point phonons, permittivity and Born charges with their ground state (20 atoms, 45 k-points, further k-points of its own for the field's response): 35 s on 16 vCPUs (AMD EPYC)."]}}